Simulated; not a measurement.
{"formula": "RhSbSe3", "space_group": "Pnma", "property": "electric field gradients and quadrupole couplings", "method": {"name": "r²SCAN", "program": "dft", "known_error": "In our tests on 74 crystals, 83 quadrupole couplings of various elements lay typically 10% from the measured ones, and within 25% four times in five, though small ones can be far off."}, "notes": ["The gradients are for atoms at rest. Vzz is the tensor's principal value of largest size. A coupling is the size of eQVzz/h, for the isotope's tabulated quadrupole moment Q (Stone, IAEA, INDC(NDS)-0833, 2021). A site's number counts its element's sites in the structure's order.", "Spin–orbit coupling is left out, which can move the gradients at and beside Sb. In our tests it moved some heavy elements' by next to nothing, and Bi's in Bi₂Se₃ by over half."], "caution": "Some of these results are doubtful; see the notes after them.", "values": {"sites": {"Rh": {"Vzz_1e21_V_per_m2": 2.31, "asymmetry": 0.83}, "Sb": {"Vzz_1e21_V_per_m2": -22.5, "asymmetry": 0.15, "Vzz_axis": "at 56° to its shortest bond (to Se)", "isotope": "121Sb", "quadrupole_coupling_size_MHz": 295, "highest_NQR_line_MHz": 88.1}, "Se1": {"Vzz_1e21_V_per_m2": 7.04, "asymmetry": 0.11}, "Se2": {"Vzz_1e21_V_per_m2": -16.7, "asymmetry": 0.07}, "Se3": {"Vzz_1e21_V_per_m2": -3.24, "asymmetry": 0.14}}}, "structure": {"cell": {"a": 9.211, "b": 3.828, "c": 13.118}, "sites": [["Rh", "4c", 0.1635, 0.25, 0.047], ["Sb", "4c", 0.013, 0.25, 0.666], ["Se", "4c", 0.1752, 0.25, 0.4911], ["Se", "4c", 0.2963, 0.25, 0.2111], ["Se", "4c", 0.4948, 0.25, 0.602]], "relaxed_in": "r²SCAN", "starting_structure": "a calculated one from the Alexandria database"}, "ground_state": {"method": "r²SCAN", "program": "dft", "energy_above_hull_meV_per_atom": 24, "magnetic_order": "none"}, "notes_on_the_results": {"notes": ["Among the atoms of Sb, Vzz lies along 2 different directions.", "By Löwdin's projections, Sb's p orbital along the axis of Vzz holds 0.98 electrons, and the two across it 0.79 each on average. These counts move charge from anions to cations, so they compare only between sites with like neighbours, and to about 0.03 electron. In our tests an imbalance of under 0.2 electron followed the gradient poorly.", "Where the asymmetry is near 1, Vzz's sign and axis say little.", "The remaining notes are on the crystal's structure and ground state.", "Without spin–orbit coupling, a narrow gap in r²SCAN of a compound of Sb, Te, Hg or Tl can be too wide as well as too narrow."]}, "run_times": {"this_property": ["r²SCAN single point with electric field gradients (20 atoms, 84 k-points): 40 s on 4 vCPUs (AMD EPYC).", "r²SCAN single point (20 atoms, 84 k-points): 59 s on 4 vCPUs (AMD EPYC).", "Together these used 6.6 vCPU-minutes."]}}